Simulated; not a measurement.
{"formula": "Sc4HfAl5", "space_group": "P4/mmm", "property": "a calculation that gave no result", "of": {"calculation": "magnetocrystalline anisotropy", "settings": {"functional": "r2SCAN", "self-consistent": false}}, "method": {"name": "magnetocrystalline anisotropy, for the crystal as relaxed in r²SCAN", "program": "dft"}, "caution": "The crystal's structure or ground state is in some doubt; see the notes after the results.", "structure": {"cell": {"a": 3.037, "c": 20.793}, "sites": [["Sc", "2g", 0, 0, 0.1991], ["Sc", "2g", 0, 0, 0.3996], ["Hf", "1a", 0, 0, 0], ["Al", "1d", 0.5, 0.5, 0.5], ["Al", "2h", 0.5, 0.5, 0.0979], ["Al", "2h", 0.5, 0.5, 0.2994]], "relaxed_in": "r²SCAN", "starting_structure": "a calculated one from the Alexandria database"}, "ground_state": {"method": "r²SCAN", "program": "dft", "energy_above_hull_meV_per_atom": 22, "magnetic_order": "antiferromagnetic", "kind_of_order_is_decided_in_this_method": false}, "notes_on_the_results": {"notes": ["The anisotropy is not settled, since the spins' response to spin–orbit coupling could not be solved.", "The remaining notes are on the crystal's structure and ground state.", "The magnetic order is undecided, since the lowest states are too close to rank with confidence. DFT often gives a metal weak moments that the real one lacks, so this one's may not be real."]}, "run_times": {"this_calculation": ["r²SCAN single point with force-theorem magnetic anisotropy, stopped by an error (10 atoms, 196 k-points, spin-polarised): 41 s on 16 vCPUs (AMD EPYC)."]}}